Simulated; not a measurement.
{"formula": "As2TeSe2", "space_group": "C2/m", "property": "band gap", "method": {"name": "HSE06, without phonons or spin–orbit coupling, but for the values that name the coupling", "program": "dft", "known_error": "In our tests on 150 semiconductors to which it gave 1 to 4 eV, HSE06 missed the measured gap by 0.3 eV on average, and was up to about 1 eV too narrow in ionic ones."}, "notes": ["HSE06's band edges were sought on its k-mesh, at points where the ground state's bands lie at or near their edges, and where its own levels pointed to a narrower gap. So a place that symmetry doesn't fix is usually taken from those bands, and is only rough.", "The change that spin–orbit coupling makes to the gap is from HSE06 made self-consistent with it.", "In our tests on 16 gaps under 4 eV, HSE06 with the coupling was 0.2 eV narrower than measured on average, and it can be 1 eV narrower in an ionic crystal.", "Coordinates of k are in the reciprocal axes of the conventional cell."], "structure": {"cell": {"a": 14.327, "b": 3.842, "c": 9.507, "beta": 94.86}, "sites": [["As", "4i", 0.1178, 0, 0.4333], ["As", "4i", 0.2952, 0, 0.8632], ["Te", "4i", 0.4738, 0, 0.7213], ["Se", "4i", 0.1373, 0, 0.9653], ["Se", "4i", 0.2662, 0, 0.3298]], "relaxed_in": "r²SCAN+rVV10", "starting_structure": "a calculated one, made by putting other elements into a structure from the Materials Project or the Crystallography Open Database and relaxing it with the learned potential PET-OMat"}, "values": {"band_gap_eV": 1.0, "gap_type": "indirect", "valence_top_at": "near k = (0, 0, 0.3)", "conduction_bottom_at": "zone-boundary point k = (1, 0, −0.5)", "least_direct_gap_eV": 1.13, "least_direct_gap_at": "near k = (0.09, 0, −0.34)", "band_gap_with_spin_orbit_eV": 0.92, "least_direct_gap_with_spin_orbit_eV": 1.07}, "measured": ["Measured on As2Se2Te (amorphous): optical gap 1.0 eV (298 K, glass; edge at 15% transmission, 0.178 cm thick (absorption about 8 cm-1), optical transmission).", "Measured on As2Se2Te (amorphous): optical gap 1.01 eV (optical absorption edge)."], "ground_state": {"method": "r²SCAN+rVV10", "program": "dft", "energy_above_hull_meV_per_atom": 2, "band_gap_eV": 0.72, "band_gap_with_spin_orbit_eV": 0.66, "magnetic_order": "none"}, "run_times": {"this_property": ["HSE06 single point with band energies, 2 runs (10 atoms): 12 s (25 k-points, bands at 3 k-points) and 40 s (60 k-points, bands at 8 k-points) on 16 vCPUs (AMD EPYC).", "HSE06+SOC single point with band energies (10 atoms, 25 k-points, bands at 3 k-points): 61 s on 32 vCPUs (AMD EPYC).", "Together these used 46 vCPU-minutes."]}}